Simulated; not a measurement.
{"formula": "Rb3KRu2O8", "space_group": "P-3m1", "property": "Bader charges", "method": {"name": "r²SCAN, with Bader's analysis of the density", "program": "our DFT code", "known_error": "In our tests on over 100 crystals, our DFT code's and VASP's mean charges of an element differed by 0.01 e in the median, and by about 0.3 e at most, in perchlorates, where our DFT code's match a calculation with all the electrons."}, "notes": ["Sites are numbered by element in the order of the structure's list, and are given only where an element's atoms differ by 0.05 e or more.", "A Bader charge is not an oxidation state: in a salt it's usually smaller, and in an alloy it also counts how the atoms share the space.", "Our own script averages the atoms' charges, and gives any maximum of the density on a bond between two like atoms of a non-metal or metalloid to those atoms.", "The remaining notes are on the crystal's structure and ground state.", "r²SCAN can choose the wrong magnetic order, or give one to a crystal that really has none."], "caution": "The crystal's structure or ground state is in some doubt; see the notes after the results.", "values": {"mean_charges_e": {"Rb": 0.88, "K": 0.87, "Ru": 2.07, "O": -0.96}, "charges_of_unlike_sites_e": {"O1": -0.92, "O2": -0.97}, "mean_basin_volumes_Å3": {"Rb": 26.8, "K": 17.9, "Ru": 12.8, "O": 18.7}}, "structure": {"cell": {"a": 6.249, "c": 8.082}, "sites": [["Rb", "1a", 0, 0, 0], ["Rb", "2d", "1/3", "2/3", 0.3466], ["K", "1b", 0, 0, 0.5], ["Ru", "2d", "1/3", "2/3", 0.7971], ["O", "2d", "1/3", "2/3", 0.0129], ["O", "6i", 0.1823, 0.8177, 0.7102]], "relaxed_in": "r²SCAN", "starting_structure": "a calculated one from the Alexandria database"}, "ground_state": {"method": "r²SCAN", "program": "our DFT code", "energy_above_hull_meV_per_atom": 8, "magnetic_order": "antiferromagnetic"}, "notes_on_the_results": {"notes": ["The remaining notes are on the crystal's structure and ground state.", "Without a U, the gap in r²SCAN of a compound with moments on an open d shell can be several times too narrow.", "The ground state leaves out spin–orbit coupling, which is strong on Ru, and can change or remove the moments, and with them the order and any gap."]}, "run_times": {"this_property": ["Our DFT code, r²SCAN single point with Bader charges (28 atoms, 72 k-points, spin-polarised): 62 s on 16 vCPUs (Intel Xeon)."]}}